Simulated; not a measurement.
{"formula": "Ag2GeS3", "space_group": "Cmc2_1", "property": "relaxed structure and ground state", "method": {"name": "r²SCAN", "program": "ABINIT 10.8.3", "in_general": "The crystal is relaxed with density functional theory in ABINIT, a plane-wave PAW code, using r²SCAN, a meta-GGA functional, with spin. DFT starts from a learned potential's guess (PET-MAD or PET-OMat) where that lies near the starting structure, and from the starting structure too where the guess goes far. A few collinear magnetic orders are tried wherever a moment survives, and the relaxation keeps the starting symmetry unless such an order lowers it. All this is at 0 K, for perfectly ordered crystals, without zero-point energy, spin–orbit coupling, a Hubbard U or long-range dispersion forces. ABINIT's PAW files are the JTH set, which was made with PBE."}, "structure": {"cell": {"a": 11.812, "b": 7.049, "c": 6.455}, "sites": [["Ag", "8b", 0.1551, 0.1469, 0], ["Ge", "4a", 0, 0.3406, 0.4716], ["S", "4a", 0, 0.3588, 0.8355], ["S", "8b", 0.1568, 0.1956, 0.3888]], "relaxed_in": "r²SCAN", "starting_structure": "a calculated one from the Materials Project", "before_relaxation": {"space_group": "Cmc2_1", "cell": {"a": 11.824, "b": 7.03, "c": 6.446}, "sites": [["Ag", "8b", 0.1554, 0.1498, 0], ["Ge", "4a", 0, 0.3392, 0.4721], ["S", "4a", 0, 0.3598, 0.8358], ["S", "8b", 0.1563, 0.1938, 0.3896]]}}, "values": {"volume_Å3_per_atom": 22.39, "density_g_per_cm3": 4.75, "formation_energy_eV_per_atom": -0.29, "band_gap_eV": 0.87, "least_direct_gap_eV": 1.06, "magnetic_order": "none"}, "notes_on_the_results": {"notes": ["Relaxed Ag₂GeS₃: space group Cmc2_1, 12 atoms in the primitive cell, 22.39 Å³ per atom, 4.75 g/cm³", "Neighbours: Ag has 4 S (1 at 2.52, 1 at 2.53 and 2 at 2.59 Å) [AgS₄ tetrahedron, angles 102 to 116°]. Ge has 4 S (2 at 2.18, 1 at 2.29 and 1 at 2.35 Å) [GeS₄ tetrahedron, angles 106 to 116°]. S1 has 2 Ge at 2.29 and 2.35 Å (116° apart) and 2 Ag at 2.59 Å. S2 has 1 Ge at 2.18 Å and 3 Ag (1 at 2.52, 1 at 2.53 and 1 at 2.59 Å). The shortest Ag–Ag distance is 3.66 Å, Ag–Ge 3.81 Å and Ge–Ge 3.93 Å.", "Formation energy: −0.290 eV per atom, from fcc Ag (space group Fm-3m), Ge (space group Fd-3m) and orthorhombic S₈ (space group Fddd).", "Magnetism: no moments survive from a start with parallel spins.", "Band gap (r²SCAN): 0.87 eV, indirect, from a point near k = (1, 0.17, 0) to Γ. The least direct gap is 1.06 eV, at Γ. Here k is in the reciprocal axes of the conventional cell."]}, "run_times": {"this_calculation": ["ABINIT, r²SCAN single point, 3 runs (12 atoms): from 3.8 min (3×3×3 k-mesh, spin-polarised, light settings) to 4.8 min (128 k-points) on 16 vCPUs (AMD EPYC), summing to 13 min.", "The learned potential PET-OMat, finite-difference Hessian to precondition DFT's relaxation (12 atoms): 9 s on 4 vCPUs (Intel Xeon).", "ABINIT, r²SCAN relaxation (12 atoms, 36 k-points, 3 steps): 7.3 min on 16 vCPUs (AMD EPYC).", "ABINIT, r²SCAN single point with band energies (12 atoms, 96 k-points, bands at 107 k-points): 6.8 min on 16 vCPUs (AMD EPYC).", "Together these used 7.1 vCPU-hours."]}}